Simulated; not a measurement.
{"formula": "Li4Co5SnO12", "space_group": "C2/m", "property": "effective masses", "method": {"name": "r²SCAN+U without spin–orbit coupling or phonons, as the bare bands' conductivity masses, averaged over each edge's carriers at 300 K", "program": "The DFT code and BoltzTraP2 26.3.1"}, "notes": ["A carrier's mass is the harmonic mean over directions.", "The distance to the next band is the least at one k-point, among the states within 0.1 eV of the edge.", "Spin–orbit coupling on its heavy atoms can change the masses markedly.", "The moments are held in their order, which a real crystal may have lost at 300 K. Another order, even of nearly the same energy, can halve or double a heavy mass.", "Values are capped at 50 mₑ. A heavier mass is only rough, and the interpolation's noise can make it far too light.", "These masses can depend strongly on the U, and with the same U two codes differed by a quarter in one of our tests. Real carriers in such a crystal may hop as small polarons, which are left out.", "The remaining notes are on the crystal's structure and ground state.", "In our tests on oxides, the gap in r²SCAN with a U missed measured ones by 0.5 eV on average, and was about as often too wide as too narrow.", "r²SCAN+U can choose the wrong magnetic order, or give one to a crystal that really has none."], "caution": "Some of these results are doubtful; see the notes after them.", "structure": {"cell": {"a": 4.94, "b": 8.56, "c": 9.795, "beta": 99.63}, "sites": [["Li", "8j", 0.0855, 0.1665, 0.7569], ["Co", "2a", 0, 0, 0], ["Co", "4g", 0, 0.3343, 0], ["Co", "4h", 0, 0.1667, 0.5], ["Sn", "2d", 0, 0.5, 0.5], ["O", "4i", 0.108, 0, 0.3905], ["O", "4i", 0.289, 0, 0.8986], ["O", "8j", 0.1414, 0.3221, 0.3902], ["O", "8j", 0.1945, 0.1679, 0.1007]], "relaxed_in": "r²SCAN+U (U = 2.3 eV on Co)", "starting_structure": "a calculated one from the Materials Project"}, "values": {"electron_mass_mₑ": "over 50", "electron_masses_by_direction_mₑ": {"along b": "over 50", "along a": "over 50", "normal to the ab plane": "over 50"}, "electron_density_of_states_mass_mₑ": 26, "effective_density_of_conduction_states_at_300_K_per_cm3": 3.2e+21, "distance_to_the_next_conduction_band_of_its_spin_eV": 0.03, "hole_mass_mₑ": 8.8, "hole_masses_by_direction_mₑ": {"along b": 4.0, "at 3° from a": 12, "at 3° from the normal to the ab plane": "over 50"}, "hole_density_of_states_mass_mₑ": 12, "effective_density_of_valence_states_at_300_K_per_cm3": 1.1e+21, "distance_to_the_next_valence_band_of_its_spin_eV": 0.01}, "ground_state": {"method": "r²SCAN+U", "program": "dft", "energy_above_hull_meV_per_atom": 59, "magnetic_order": "antiferromagnetic"}, "notes_on_the_results": {"notes": ["Electrons: 130 mₑ along b, 260 along a and 1700 normal to the ab plane, with a harmonic mean of 240. Their density-of-states mass, with all bands and valleys, is 25.5 mₑ. At the edge's own wavevector, the next band of its spin lies 0.05 eV higher. Among the states within 0.1 eV of the edge, that vertical distance falls to about 0.03 eV.", "Holes: 4.01 mₑ along b, 12.4 at 3° from a and 100 at 3° from the normal to the ab plane, with a harmonic mean of 8.84. Their density-of-states mass, with all bands and valleys, is 12.5 mₑ. At the edge's own wavevector, the next band of its spin lies 0.17 eV lower. Among the states within 0.1 eV of the edge, that vertical distance falls to about 0.01 eV.", "The magnetic cell is twice as large as the crystal's primitive cell. That folds the bands, so the next band can be the same one, brought from another wavevector."], "on_the_method": {"known_error": "We have no test on magnets or on bands as narrow as its electrons' and holes', whose masses depend strongly on the functional and the U, and whose real carriers often hop as small polarons."}}, "run_times": {"this_property": ["r²SCAN+U single point with band energies, 9 runs (44 atoms, 120 k-points, spin-polarised): from 34 s (bands at 33 k-points) to 6.8 min (bands at 141 k-points) on 16 vCPUs, summing to 18 min.", "BoltzTraP2, band interpolation and Boltzmann transport (44 atoms, 32 bands, 322 irreducible k-points): 11 s on 4 vCPUs (Intel Xeon).", "Together these used 4.9 vCPU-hours."]}}